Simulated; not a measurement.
{"formula": "Sr2TaMoO6", "space_group": "Fm-3m", "property": "magnetic ordering temperature, exchange couplings and magnons", "method": {"name": "r²SCAN linear response, with a classical Monte Carlo", "program": "The DFT code and UppASD 6.0.2"}, "notes": ["These values belong to the calculated collinear order, which may well not be the real one, and another order would have others.", "The spins are turned slightly, with all the electrons free to relax, and the energy is mapped on E = −Σ J e·e over pairs of unit vectors, so a positive J favours parallel spins.", "The response leaves out the U with which the crystal was relaxed.", "The model leaves out anisotropy, which can hold a collinear order against a small gain.", "The Curie–Weiss temperature is much rougher than an ordering temperature, and can have the wrong sign where couplings compete.", "A coupling's neighbours are the number of such pairs that an atom of its first site has, on average.", "With the same couplings, quantum spins S would have mean-field and Curie–Weiss temperatures (S + 1)/S times as large as these classical ones.", "The values leave out spin–orbit coupling.", "The remaining notes are on the crystal's structure and ground state.", "The gap in r²SCAN+U may be too narrow, but a U on Mo or W can also open a gap in a crystal that is really a metal.", "r²SCAN+U can choose the wrong magnetic order, or give one to a crystal that really has none."], "caution": "Some of these results are doubtful; see the notes after them.", "structure": {"cell": {"a": 8.101}, "sites": [["Sr", "8c", 0.25, 0.25, 0.25], ["Ta", "4a", 0, 0, 0], ["Mo", "4b", 0.5, 0.5, 0.5], ["O", "24e", 0.2433, 0, 0]], "relaxed_in": "r²SCAN+U (U = 2.7 eV on Mo)", "starting_structure": "a calculated one from the Alexandria database"}, "values": {"neel_temperature_K": null, "mean_field_temperature_K": null, "curie_weiss_temperature_K": -831, "model_keeps_the_order": false, "magnon_bandwidth_meV": null, "mean_spins_with_what_they_induce_μB": {"Mo": 2.79}, "chief_couplings": [{"pair": "Mo–Mo", "distance_Å": 5.73, "neighbours": 4, "spins": "parallel", "J_meV": -39.5}, {"pair": "Mo–Mo", "distance_Å": 5.73, "neighbours": 8, "spins": "opposed", "J_meV": -11.0}, {"pair": "Mo–Mo", "distance_Å": 8.1, "neighbours": 4, "spins": "parallel", "J_meV": 7.4}, {"pair": "Mo–Mo", "distance_Å": 8.1, "neighbours": 2, "spins": "parallel", "J_meV": 1.9}, {"pair": "Mo–Mo", "distance_Å": 9.92, "neighbours": 16, "spins": "opposed", "J_meV": -0.39}, {"pair": "Mo–Mo", "distance_Å": 9.92, "neighbours": 8, "spins": "parallel", "J_meV": -0.02}, {"pair": "Mo–Mo", "distance_Å": 11.46, "neighbours": 4, "spins": "parallel", "J_meV": 3.4}, {"pair": "Mo–Mo", "distance_Å": 11.46, "neighbours": 8, "spins": "parallel", "J_meV": 0.2}]}, "ground_state": {"method": "r²SCAN+U", "program": "dft", "energy_above_hull_meV_per_atom": 22, "magnetic_order": "antiferromagnetic"}, "notes_on_the_results": {"notes": ["In this calculation it is an insulator, with a gap of 0.38 eV. That is judged on a k-mesh, between whose points so narrow a gap may close.", "All of one atom's couplings add up to: Mo −30.2 meV. In such a sum each counts as positive where it favours this order. The model fades them out between 7 and 14 Å, and each sum is of the faded ones, though the chief couplings are given whole. Pairs that the crystal's symmetry relates have different couplings in this order, which no Heisenberg model on a rigid lattice would give. The couplings are therefore averaged, and then add up to: Mo +120 meV. In the model, parallel spins lie 167 meV per spin above this order, with the structure held.", "In the model this order is stable against every small turn, so no spiral, canting or other order lies lower. That is for the averaged couplings. With those that were calculated, a small turn lowers this order's energy markedly, so a canted state or another order may lie lower.", "In a classical Monte Carlo (UppASD) it orders at 270 K, against 463 K in mean field. Couplings that oppose this order cancel 41% of those that favour it. The Monte Carlo's figure is sensitive to errors in that share.", "Magnons, by UppASD's linear spin-wave theory without anisotropy: their band is 137 meV wide, and long waves travel at 84 km/s in the fastest direction. The long waves' speed in the slowest direction couldn't be settled.", "Since the couplings that were calculated leave this order far from stable, neither its ordering temperatures nor its magnons count as values.", "The response is on a k-mesh of 108 points, with a smearing of 0.05 eV.", "The remaining notes are on the crystal's structure and ground state.", "The crystal lies 22 meV per atom above another structure of this formula, one from Alexandria in space group P2_1/c."]}, "run_times": {"this_property": ["r²SCAN single point (20 atoms, 64 k-points, spin-polarised, light settings): 14 s on 4 vCPUs (AMD EPYC).", "r²SCAN single point with exchange couplings (20 atoms, 108 k-points, spin-polarised): 6.4 min on 16 vCPUs (Intel Xeon).", "UppASD, classical Heisenberg Monte Carlo temperature scan with the model's ground state and spin waves (2 spins and 78 couplings per cell, supercells of some thousands of spins): 82 s on 2 vCPUs (AMD EPYC).", "Together these used 1.8 vCPU-hours."]}}